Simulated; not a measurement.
{"formula": "MnVS4", "space_group": "C2/m", "property": "electric field gradients and quadrupole couplings", "method": {"name": "r²SCAN+rVV10", "program": "dft", "known_error": "In our tests on 74 crystals, none a known magnet or with a U, 83 quadrupole couplings lay typically 10% from the measured ones, but small ones can be far off, and in four salts with nearly degenerate d orbitals Fe's Mössbauer splittings were mostly 1.6 to 3 times too large."}, "notes": ["The gradients are for atoms at rest. Vzz is the tensor's principal value of largest size. A coupling is the size of eQVzz/h, for the isotope's tabulated quadrupole moment Q (Stone, IAEA, INDC(NDS)-0833, 2021). A site's number counts its element's sites in the structure's order.", "The gradients are those of the magnetic state, whose order, uneven filling of the orbitals or slight distortion can give a site a gradient or an asymmetry that the structure's symmetry forbids. Where it makes a site's atoms differ, the largest is given. An NQR line leaves out the hyperfine field of that order, which would split it.", "The remaining notes are on the crystal's structure and ground state.", "Without a U, r²SCAN+rVV10 can turn an insulating sulfide or selenide with moments into a metal, as r²SCAN did GaV₄S₈ in our tests, though most such metals had no gap in HSE06 either.", "r²SCAN+rVV10 can give a metal moments that are too large, or that the real one lacks, and can choose the wrong order."], "caution": "Some of these results are doubtful; see the notes after them.", "structure": {"cell": {"a": 12.577, "b": 3.299, "c": 5.85, "beta": 117.91}, "sites": [["Mn", "2a", 0, 0, 0], ["V", "2d", 0, 0.5, 0.5], ["S", "4i", 0.122, 0, 0.4517], ["S", "4i", 0.3788, 0, 0.0427]], "relaxed_in": "r²SCAN+rVV10", "starting_structure": "a calculated one from the Alexandria database"}, "values": {"sites": {"Mn": {"Vzz_1e21_V_per_m2": 1.7, "asymmetry": 0.21, "isotope": "55Mn", "quadrupole_coupling_size_MHz": 13.6, "highest_NQR_line_MHz": 4.03}, "V": {"Vzz_1e21_V_per_m2": 4.06, "asymmetry": 0.19, "Vzz_axis": "along b", "isotope": "51V", "quadrupole_coupling_size_MHz": 5.11, "highest_NQR_line_MHz": 1.09}, "S1": {"Vzz_1e21_V_per_m2": 6.15, "asymmetry": 0.54, "isotope": "33S", "quadrupole_coupling_size_MHz": 10.3, "highest_NQR_line_MHz": 5.41}, "S2": {"Vzz_1e21_V_per_m2": -5.84, "asymmetry": 0.41, "isotope": "33S", "quadrupole_coupling_size_MHz": 9.8, "highest_NQR_line_MHz": 5.03}}}, "ground_state": {"method": "r²SCAN+rVV10", "program": "dft", "energy_above_hull_meV_per_atom": 29, "magnetic_order": "ferromagnetic"}, "notes_on_the_results": {"notes": ["By Löwdin's projections, V's d orbitals hold 3.67 electrons, and dxy + dx²−y² − (dxz + dyz)/2 − dz² is +0.19, with z along the axis of Vzz. These counts move charge from anions to cations, so they compare only between sites with like neighbours, and to about 0.03 electron. A positive imbalance makes Vzz more positive, but uneven p orbitals, which aren't counted, often outweigh it.", "At Mn, S1 and S2, a coarser mesh of k-points may change the gradient by up to a quarter, or by 0.04 × 10²¹ V/m² where it is small."]}, "run_times": {"this_property": ["r²SCAN+rVV10 single point with electric field gradients, 2 runs (6 atoms, spin-polarised): 42 s (1,728 k-points) and 88 s (4,200 k-points) on 16 vCPUs (AMD EPYC).", "r²SCAN+rVV10 single point (6 atoms, 800 k-points, spin-polarised): 27 s on 16 vCPUs (AMD EPYC).", "Together these used 42 vCPU-minutes."]}}